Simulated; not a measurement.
{"step": "Ir(acac)(CO)2* → Ir(CO)2* + acac*", "covered_by": "NH*, 6 in the cell, or 3.7 a nm²", "abbreviations": {"acac": "acetylacetonate, C5H7O2"}, "face": "Ir(111)", "about": "Part of a network of reactions for the thermal atomic layer deposition of Ir on itself. The slab was cut from the crystal at rev-vdW-DF2's lattice (a = 3.859 Å), and is 11.1 Å thick, with its lowest 67% of atoms held. In rev-vdW-DF2's tests of this slab with Cl, CO and an adatom, a finer k-mesh than the energies' moved an energy of adsorption by up to 0.02 eV (1.0%), a wider cell (where the site was the same) by 0.05 eV (2.3%), and more held layers by 0.06 eV (2.9%), where the percentages are of those energies' mean size.", "method": "Plane-wave PAW DFT in our DFT code. rev-vdW-DF2 made the structures and vibrations, from starts that learned potentials proposed, and r²SCAN+rVV10, optB88-vdW and RPBE are single points on those structures. optB88-vdW is close kin to rev-vdW-DF2, so their agreement shows little. RPBE has no dispersion, so it binds large fragments too weakly, to the slab and to each other. A star marks what is adsorbed. Energies are electronic, with no zero-point energy unless they say so. PET-MAD ran with D3 dispersion. The slab is Ir150, with its lowest 100 atoms held, in a cell of 1.61 nm² by 30 Å, with a dipole correction. Its k-mesh is 2×2 shifted for structures and 3×3 shifted for energies, which are extrapolated from a Gaussian smearing of 0.2 eV. Each energy had a search for lower electronic states. rev-vdW-DF2's also tested for a magnet, and the other methods have spin only where it found one. In a bond or a structure the slab's atoms are marked (s) and the layer's (l), and z is from the slab's highest atom under the layer alone. Atoms count as bonded within 1.22 times the sum of their covalent radii plus 0.1 Å, and hollows of different stacking aren't told apart. Wavenumbers are with the slab held still, so by the reduced mass the stretch of a bond to one of its atoms is too low, by up to about half where that atom is much the lighter. The layer is held still too, so the stretch of a heavy atom's bond to one of its light atoms can be several times too low. The layer's copies are spectators, and whatever the equation names is added to them. Every structure has that same count, which stay whole on the slab but are arranged anew, and its energy is taken against the layer alone, as its own search arranged it, which needn't be the lowest way. What is added can squeeze the spectators into the rest of a small cell, which can cost more than on a wide face at this coverage. Only a metal atom that is added, bare or in a complex, may bond to spectators, and not if one of its ligands is their like. Any other bond to one counts as another species, and so as another step. Whether such a layer would form, or last at a process's temperature, isn't tested here. Each reactant and product is at its lowest found, in a cell of its own with the whole layer. But Ir(acac)(CO)2* was sought by landing the free molecule, so a lower form may lie behind a barrier. A path may pass through such a form, and the values still count from the given one.", "the_layer_alone_in_rev-vdW-DF2": {"copies_by_their_bonds": {"N to 3 Ir": 6}}, "search": "The learned potential PET-MAD began 32 scans, tried tops in 96 further arrangements of the spectators, and refined the lowest. Another search began from a low pose of Ir(acac)(CO)2* that DFT had relaxed. DFT tried only the lowest few paths, and a lower one may exist. Moves between sites, of the spectators too, are taken to be faster than the step.", "known_errors": ["Against 15 barriers of small molecules on Ru, Rh, Ir and NiAl, derived from measurements (three are those of functionals that match molecular beams, one of them RPBE), the mean absolute error was 0.41 eV (46% of the mean size) in rev-vdW-DF2, 0.50 (55%) in r²SCAN+rVV10, 0.35 (39%) in optB88-vdW and 0.16 (18%) in RPBE. On average rev-vdW-DF2 put the 7 from the gas 0.56 eV (77%) too low, the 5 splittings on the surface 0.29 eV (31%) too low and the 3 recombinations 0.28 eV (22%) too high. In rev-vdW-DF2, 29 differences between them of over 0.2 eV (0.87 on average) were 58% off, and 86% had the right sign. So rev-vdW-DF2 missed our pass mark (0.2 eV and 25%, with differences under 50% off and 85% right in sign). RPBE met it. Trends between faces are barely tested. No measured case had a halogen, a precursor or a large ligand, or was on Mo or a silicide.", "In all 26 whole reactions that were checked against tabulated enthalpies (of metal halides, carbonyls and RuO₄), all four methods put the way from the gaseous precursor to the film too far uphill, by a mean 1.6 to 1.9 eV a molecule (47% to 57% of the mean size). Their spread doesn't show this error, and how it's shared among the steps is unknown.", "That check is of clean faces. Among spectators only two values were checked, water's binding among O on Ru and CO's barrier to burning among O on Rh (with 0.44 of a layer, against the measured 0.5), and the mean absolute error was 0.18 eV (20% of the mean size) in rev-vdW-DF2, 0.33 (37%) in r²SCAN+rVV10, 0.18 (21%) in optB88-vdW and 0.27 (30%) in RPBE. These are too few for a pass.", "A lower arrangement may exist. A fragment that is no step's reactant has seldom had such a start.", "Of 161 random states and tops on covered faces, a search twice as long from another seed found one lower by over 0.1 eV for 29 (18%), by 1.12 eV at most, and only a higher one for 25. It found one for 1 of the 2 that had none.", "In 14 random cases with no spin in the narrower cells, VASP's r²SCAN+rVV10 gave the saddles' heights over their two ends within 0.008 eV of this program's on average (1.0% of their mean size), and 0.04 eV at worst."], "outcome": "The top is a saddle that was converged on DFT's forces, with a negative curvature along its mode. DFT relaxations from its two sides gave the structures before and after it. Those could stop at 0.05 eV/Å, so either may be a shelf and no true minimum. It's the highest point of a path of several stages, not all of which DFT followed.", "top_above_the_reactants_eV": {"covered": {"r²SCAN+rVV10": 1.49, "optB88-vdW": 1.58, "RPBE": 1.73}, "clean": {"rev-vdW-DF2": 1.16, "r²SCAN+rVV10": 1.17, "optB88-vdW": 1.21, "RPBE": 1.47}}, "top_above_the_free_molecule_eV": {"covered": {"r²SCAN+rVV10": -1.7, "optB88-vdW": -1.09, "RPBE": 1.31, "signs": "differ, but only by RPBE's"}, "clean": {"rev-vdW-DF2": -1.83, "r²SCAN+rVV10": -2.4, "optB88-vdW": -1.79, "RPBE": 0.5}}, "rise_of_the_top_from_the_clean_face_eV": {"r²SCAN+rVV10": 0.7, "optB88-vdW": 0.69, "RPBE": 0.81, "signs": "agree"}, "entrance": "PET-MAD pressed the molecule through the layer onto the slab and lifted it off in several ways, and DFT relaxed only the highest point of the lowest one or two, with the height of its centre held and springs that keep its bonds from stretching far, which can raise it. A point whose layer then moved by over 0.8 Å is passed over, so the easiest way in may be lower. It lay 2.6 Å from the slab, and at -0.68 eV against the free molecule in rev-vdW-DF2. So no clear barrier over the gas was seen, but the potential may hide one further in.", "rates": {"about": "By transition-state theory, at kT/h over the highest in free energy of the top and the two sides, with no tunnelling, diffusion or count of equivalent paths. Where two fragments meet, a constant is per site, and is to be multiplied by both coverages. The adsorbate's atoms vibrate harmonically on a rigid slab, with imaginary modes and those under 50 cm⁻¹ raised to that, which understates the entropy of what is loosely bound. They leave out the layer's own vibrations and the entropy of its arrangements. The products apart have no energy here, so no rise to them is counted.", "°C": [200, 300, 400], "forward": {"rev-vdW-DF2_zero_point_change_to_the_top_eV": -0.07, "rev-vdW-DF2_prefactor_over_the_top_at_300_°C_per_s": "8.7e+12", "log10_rate_constant_per_s": {"rev-vdW-DF2": [-2.5, 0.2, 2.1], "r²SCAN+rVV10": [-2.2, 0.5, 2.4], "optB88-vdW": [-3.2, -0.3, 1.7], "RPBE": [-4.8, -1.6, 0.6], "range": [2.6, 2.1, 1.8], "range_without_RPBE": [1.0, 0.8, 0.7]}}, "from_the_gas": {"about": "Of an ideal gas that is trapped at every collision, and then either leaves or takes this step, on 15 sites a nm². It assumes a free way to where the path begins, which may be a ready hole in the layer, so the real chance may be orders of magnitude lower.", "collisions_per_site_and_s_at_10_Pa": [4300.0, 3900.0, 3600.0], "log10_chance_per_collision_if_the_way_in_is_free": {"rev-vdW-DF2": [0.0, 0.0, 0.0], "r²SCAN+rVV10": [0.0, 0.0, 0.0], "optB88-vdW": [0.0, 0.0, 0.0], "RPBE": [-19.9, -17.4, -15.7], "range": [19.9, 17.4, 15.7], "range_without_RPBE": [0.0, 0.0, 0.0]}}}, "in_rev-vdW-DF2": {"apart": {"Ir(acac)(CO)2*": "Ir to 3 Ir; C to 1 Ir (×2)"}, "along_the_path": {"before": {"eV_against_the_top_on_the_structures_mesh": -0.11, "parting_Ir1–O7_Å": 2.13, "bonded": "Ir to 2 Ir; C to 1 Ir (×2); O to 1 Ir (×2)"}, "top": {"eV_against_the_top_on_the_structures_mesh": 0.0, "parting_Ir1–O7_Å": 2.5, "bonded": "Ir to 3 Ir; C to 1 Ir (×2); O to 1 Ir (×2)"}, "after": {"parting_Ir1–O7_Å": 3.42, "bonded": "Ir to 3 Ir; C to 1 Ir (×2); O to 1 Ir (×2)"}}, "at_the_top": {"bonds_to_the_slab_Å": {"Ir1–Ir(s)": [2.65, 2.71, 3.02], "C6–Ir(s)": [2.21], "O7–Ir(s)": [2.07], "C8–Ir(s)": [2.1], "O15–Ir(s)": [2.16]}, "own_bonds_Å": {"C6–O7": 1.4, "C6–C8": 1.55, "C8–C10": 1.49, "C10–C11": 1.5, "C10–O15": 1.25, "Ir1–C16": 1.81, "C16–O17": 1.17, "Ir1–C18": 1.88, "C18–O19": 1.16}, "bader_charge_e": -0.62, "bader_charges_e": {"Ir1": 0.47, "C2": 0.03, "C6": 0.44, "O7": -0.99, "C8": -0.12, "C10": 0.85, "C11": 0.0, "O15": -1.07, "C16": 0.93, "O17": -1.13, "C18": 0.93, "O19": -1.12}, "work_function_eV": {"the_layer_alone": 4.24, "with_it": 4.08}, "wavenumbers_cm-1": "46i 25 41 50 53 73 96 101 109 116 143 157 199 210 235 248 278 334 367 378 407 424 444 483 507 534 553 566 612 676 754 840 873 944 975 990 1008 1082 1096 1160 1251 1328 1335 1397 1408 1415 1425 1519 1925 1978 2896 2940 2951 2991 3001 3028 3051", "to_the_nearest_spectators_Å": ["O17–H(l) 2.59", "O15–N(l) 3.23", "H5–H(l) 3.27"], "structure_Å": "Ir1 0.00 0.00 2.20; C2 -4.45 0.91 3.11; H3 -3.94 1.05 4.08; H4 -5.39 1.47 3.12; H5 -4.67 -0.16 2.98; C6 -3.57 1.40 1.97; O7 -2.40 0.64 1.88; C8 -3.21 2.91 1.97; H9 -4.02 3.46 2.48; C10 -1.92 3.19 2.66; C11 -1.92 3.32 4.16; H12 -2.13 2.32 4.59; H13 -2.73 3.98 4.49; H14 -0.95 3.67 4.53; O15 -0.80 3.30 2.10; C16 1.68 -0.19 2.87; O17 2.72 -0.34 3.36; C18 -0.83 -0.89 3.63; O19 -1.29 -1.49 4.52; Ir(s) -0.40 -1.40 -0.09; Ir(s) -1.77 0.90 -0.07; Ir(s) 0.98 0.97 -0.06; Ir(s) -4.49 1.00 0.01; Ir(s) -3.17 3.36 -0.08; Ir(s) -0.44 3.29 -0.04; H(l) 4.97 0.30 2.25; N(l) -0.43 6.39 1.24; H(l) -7.15 -2.17 2.28"}}, "run_times": ["a search for a fragment's layers with the learned potential PET-MAD (200 atoms): 5,851 s on 16 vCPUs (AMD EPYC).", "anneals by molecular dynamics, and relaxations with a learned potential, and not DFT (162 atoms): 202 s on one shared H100.", "relaxations with a learned potential, and not DFT (162 atoms): 1 s on one shared H100.", "rev-vdW-DF2 relaxation of a slab in our DFT code, 5 runs (162 atoms): 190 to 295 s each on 16 vCPUs (AMD EPYC).", "a run of our DFT code that needed more memory, 3 runs (162 to 181 atoms): 313 to 478 s each on 16 vCPUs (AMD EPYC, Intel Xeon).", "rev-vdW-DF2 single point on a slab in our DFT code, with a search for lower electronic states, 3 runs (162 to 181 atoms): 749 to 1,221 s each on 32 vCPUs (AMD EPYC, Intel Xeon).", "a search for a fragment's poses with the learned potential PET-MAD (169 atoms): 3,458 s on 16 vCPUs (AMD EPYC).", "a search for a step's saddles with the learned potential PET-MAD, 4 runs (169 to 181 atoms): 2,522 to 5,883 s each on 16 vCPUs (AMD EPYC, Intel Xeon).", "a search for a fragment's poses among spectators with the learned potential PET-MAD (181 atoms): 2,163 s on 16 vCPUs (AMD EPYC).", "rev-vdW-DF2 search for a saddle and its ends in our DFT code, with the learned potential PET-MAD choosing the steps, 3 runs (181 atoms): 1,371 to 8,593 s each on 16 vCPUs (AMD EPYC, Intel Xeon).", "r²SCAN+rVV10 single point on a slab in our DFT code, with a search for lower electronic states, 2 runs (162 to 181 atoms): 605 to 626 s each on 16 vCPUs (AMD EPYC).", "optB88-vdW single point on a slab in our DFT code, with a search for lower electronic states, 2 runs (162 to 181 atoms): 221 to 385 s each on 16 vCPUs (AMD EPYC).", "RPBE single point on a slab in our DFT code, with a search for lower electronic states, 2 runs (162 to 181 atoms): 182 to 376 s each on 16 vCPUs (AMD EPYC, Intel Xeon).", "rev-vdW-DF2 single point on a slab in our DFT code, with a search for lower electronic states (162 atoms): 107 s on 16 vCPUs (AMD EPYC).", "rev-vdW-DF2 force constants of an adsorbate by finite differences in our DFT code, 4 runs (181 atoms): 2,049 to 3,017 s each on 16 vCPUs (AMD EPYC, Intel Xeon)."]}